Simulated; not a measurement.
{"formula": "Cd0.5Zn0.5GeAs2", "space_group": "I-42d", "property": "random alloy", "of": {"alloy": "Cd1-xZnxGeAs2", "x": 0.5}, "method": {"name": "r²SCAN+rVV10 on a special quasirandom cell of 96 atoms, at 0 K and without the entropy of mixing; the gap is HSE06's without spin–orbit coupling, self-consistent on one k-point, plus what a dense mesh adds in the end members, and with degenerate band edges averaged", "program": "The DFT code, and icet 4.0 for the arrangement", "known_error": "In our tests on 14 alloys of tetrahedral semiconductors, the gap (with spin–orbit coupling, where that was calculated) was on average 0.2 eV narrower than the measured one (mostly at low temperature); outside the nitrides the bowing was on average 0.1 eV off, and usually too small; and six alloys' interaction parameters lay on average 0.03 eV from those fitted to phase diagrams, usually above."}, "notes": ["The distances are means over each shared site's 4 nearest atoms."], "values": {"band_gap_eV": 0.77, "band_gap_with_spin_orbit_eV": null, "gap_type": "direct", "valence_top_at": "Γ", "conduction_bottom_at": "Γ", "bowing_at_this_x_eV": 0.19, "end_members_gaps_in_this_structure_eV": {"CdGeAs2": 0.52, "ZnGeAs2": 1.12}, "mixing_energy_meV_per_atom": 7.9, "interaction_parameter_eV_per_shared_site": 0.126, "formation_energy_eV_per_atom": -0.166, "density_g_per_cm3": 5.48, "volume_Å3_per_atom": 23.58, "volume_above_vegards_law_percent": 0.0, "mean_nearest_neighbour_distances_Å": {"Cd–As": 2.61, "Zn–As": 2.46}}, "structure": {"cell": {"a": 5.795, "c": 11.234}, "sites": [[{"Cd": 0.5, "Zn": 0.5}, "4a", 0, 0, 0], ["Ge", "4b", 0, 0, 0.5], ["As", "8d", 0.2647, 0.25, 0.125]], "relaxed_in": "r²SCAN+rVV10", "starting_structure": "one between the relaxed CdGeAs2 and ZnGeAs2, both begun in the structure of CdGeAs2, which is a calculated one from the Materials Project"}, "ground_state": {"method": "r²SCAN+rVV10", "program": "dft", "energy_above_hull_meV_per_atom": 8}, "notes_on_the_results": {"notes": ["The gap with spin–orbit coupling has no value, since an end member's gap in r²SCAN+rVV10 is too narrow for the coupling's change to be told. Taken as it stands, the coupling's change of −0.06 eV would give 0.71 eV.", "The structure is the supercell's average, in CdGeAs2's symmetry, and the atoms lie up to 0.20 Å from its sites. A learned potential took the relaxation's first steps, and DFT finished it.", "The formation energy is relative to hcp Cd, hcp Zn, diamond Ge and grey As."]}, "run_times": {"this_property": ["r²SCAN+rVV10 single point, 5 runs (8 atoms): from 4 s (75 k-points, light settings) to 9 s (256 k-points) on 4 vCPUs (AMD EPYC), summing to 35 s.", "r²SCAN+rVV10 relaxation (8 atoms, 200 k-points, 5 steps): 9 s on 16 vCPUs (AMD EPYC).", "r²SCAN+rVV10 single point with band energies, 3 runs (8 atoms, 147 k-points): from 8 s (bands at 3 k-points) to 13 s (bands at 70 k-points) on 4 vCPUs (AMD EPYC), summing to 30 s.", "The learned potential PET-MAD, first guess at the structure, which DFT may not use (8 atoms): 18 s on 4 vCPUs (AMD EPYC).", "r²SCAN+rVV10 single point, 7 runs (8 atoms): from 10 s (75 k-points, spin-polarised) to 14 s (96 k-points) on 4 vCPUs (AMD EPYC), summing to 82 s.", "r²SCAN+rVV10 relaxation, 3 runs (8 atoms): from 9 s (75 k-points, 2 steps) to 12 s (5×5×5 k-mesh, 5 steps) on 4 vCPUs (AMD EPYC), summing to 31 s.", "r²SCAN+rVV10 relaxation (96 atoms, 2×2×2 k-mesh, 4 steps): 2.8 min on 16 vCPUs (AMD EPYC).", "r²SCAN+rVV10 single point with band energies, 4 runs (8 atoms): from 8 s (12 k-points, bands at 4 k-points) to 16 s (147 k-points, bands at 70 k-points) on 4 vCPUs (AMD EPYC), summing to 43 s.", "r²SCAN+rVV10 single point with band energies (96 atoms, 1 k-point, bands at 1 k-point): 34 s on 16 vCPUs (AMD EPYC).", "The learned potential PET-MAD, relaxations of the shaken end members, with the choice of their supercell (96 atoms): 1.9 min on 4 vCPUs (AMD EPYC).", "HSE06 single point with band energies, 4 runs (8 atoms, bands at 4 k-points): from 20 s (12 k-points) to 31 s (75 k-points) on 16 vCPUs (AMD EPYC), summing to 94 s.", "icet and the learned potential PET-MAD, search for a special quasirandom structure, and its relaxation to start DFT from (96 atoms): 2.5 min on 4 vCPUs (AMD EPYC).", "r²SCAN+rVV10+SOC single point with band energies, 2 runs (8 atoms, 12 k-points, bands at 4 k-points): 19 to 23 s each on 4 vCPUs (AMD EPYC).", "HSE06 single point with unfolded bands (96 atoms, 1 k-point, bands at 1 k-point): 21 min on 32 vCPUs (AMD EPYC).", "Together these used 13 vCPU-hours.", "Its runs, timed or not, include those on its pure end members."]}}